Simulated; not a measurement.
{"formula": "Y3MnPt12", "space_group": "P4/mmm", "property": "electric field gradients and quadrupole couplings", "method": {"name": "r²SCAN", "program": "dft", "known_error": "In our tests on 74 crystals, none a known magnet or with a U, 83 quadrupole couplings lay typically 10% from the measured ones, but small ones can be far off, and in four salts with nearly degenerate d orbitals Fe's Mössbauer splittings were mostly 1.6 to 3 times too large."}, "notes": ["Spin–orbit coupling is left out, which can move the gradients at and beside Pt. In our tests it moved some heavy elements' by next to nothing, and Bi's in Bi₂Se₃ by over half.", "The gradients are those of the magnetic state, whose order, uneven filling of the orbitals or slight distortion can give a site a gradient or an asymmetry that the structure's symmetry forbids.", "The remaining notes are on the crystal's structure and ground state.", "r²SCAN can give a metal moments that are too large, or that the real one lacks, and can choose the wrong order."], "caution": "Some of these results are doubtful; see the notes after them.", "values": {"sites": null}, "structure": {"cell": {"a": 4.058, "c": 16.182}, "sites": [["Y", "1a", 0, 0, 0], ["Y", "2g", 0, 0, 0.2557], ["Mn", "1b", 0, 0, 0.5], ["Pt", "1c", 0.5, 0.5, 0], ["Pt", "1d", 0.5, 0.5, 0.5], ["Pt", "2h", 0.5, 0.5, 0.2562], ["Pt", "4i", 0, 0.5, 0.128], ["Pt", "4i", 0, 0.5, 0.3849]], "relaxed_in": "r²SCAN", "starting_structure": "a calculated one from the Alexandria database"}, "ground_state": {"method": "r²SCAN", "program": "dft", "energy_above_hull_meV_per_atom": 16, "magnetic_order": "antiferromagnetic"}, "notes_on_the_results": {"notes": ["The gradients are for atoms at rest. Vzz is the tensor's principal value of largest size, in 10²¹ V/m², and η its asymmetry. A site's number counts its element's sites in the structure's order. None is given as a value, since a gradient at Pt didn't settle.", "At Pt1, Vzz = −14.2 along c and η = 0.", "The gradient at Pt2 didn't settle, since its Vzz of about +0.54 changes by 0.23 on a coarser mesh of k-points.", "At Pt3, Vzz = −17.7 along c and η = 0.03.", "At Pt4, Vzz = −13.3 at right angles to c and η = 0.17 to 0.19.", "At Pt5, Vzz = −8.04 to −7.70 at right angles to c and η = 0.08 to 0.14. A coarser mesh of k-points changes it by 5%.", "By Löwdin's projections, Pt1's d orbitals hold 9.02 electrons, and dxy + dx²−y² − (dxz + dyz)/2 − dz² is +0.06, with z along the axis of Vzz; Pt3's d orbitals hold 9.02 electrons, and dxy + dx²−y² − (dxz + dyz)/2 − dz² is +0.06, with z along the axis of Vzz; Pt4's d orbitals hold 9.01 electrons, and dxy + dx²−y² − (dxz + dyz)/2 − dz² is +0.06, with z along the axis of Vzz. These counts move charge from anions to cations, so they compare only between sites with like neighbours, and to about 0.03 electron. A positive imbalance makes Vzz more positive, but uneven p orbitals, which aren't counted, often outweigh it.", "Vzz at other sites: Y1 −0.11, Y2 −0.22, Mn −0.21. Vzz at Y and Mn is unsure, since it changes much with the k-points.", "At another element's site that isn't called unsure, a coarser mesh of k-points may change the gradient by up to a quarter, or by 0.04 × 10²¹ V/m² where it is small."]}, "run_times": {"this_property": ["r²SCAN single point with electric field gradients, 2 runs (32 atoms, spin-polarised, 800 eV cutoff): 8.4 min (96 k-points) and 26 min (200 k-points) on 16 vCPUs (Intel Xeon).", "r²SCAN single point (32 atoms, 392 k-points, spin-polarised): 4.2 min on 16 vCPUs (Intel Xeon).", "Together these used 10 vCPU-hours."]}}